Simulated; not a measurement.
{"formula": "Na2Cu2NpSe4", "space_group": "C2/m", "property": "altermagnetism and spin splitting", "method": {"name": "r²SCAN", "program": "dft", "known_error": "Its classing of a given order agreed with a second analysis for all 137 antiferromagnets in our tests, so it is as sure as the calculated order and structure."}, "notes": ["These values belong to the calculated collinear order, which may well not be the real one, and another order would have others.", "The values leave out spin–orbit coupling.", "The remaining notes are on the crystal's structure and ground state.", "A partly filled 5f shell has several states in r²SCAN, and a calculation can end in one that is up to 0.1 eV per atom above the lowest, with another gap and another ranking of the magnetic orders.", "The moments on neptunium are the spins alone, without the orbital moment, which opposes the spin and is usually as large or larger. The real moments on neptunium, and their order, may be quite different, or they may vanish.", "r²SCAN puts the filled 5f levels of neptunium too high and the empty ones too low, so the real gap may be much wider than r²SCAN's.", "r²SCAN can choose the wrong magnetic order, or give one to a crystal that really has none."], "caution": "The crystal's structure or ground state is in some doubt; see the notes after the results.", "structure": {"cell": {"a": 14.564, "b": 4.007, "c": 7.553, "beta": 113.4}, "sites": [["Na", "4i", 0.1338, 0, 0.5679], ["Cu", "4i", 0.3145, 0, 0.0065], ["Np", "2a", 0, 0, 0], ["Se", "4i", 0.2101, 0, 0.203], ["Se", "4i", 0.4849, 0, 0.2541]], "relaxed_in": "r²SCAN", "starting_structure": "a calculated one from the Open Quantum Materials Database"}, "values": {"is_altermagnet": false, "largest_spin_moment_within_a_sphere_μB": 3.12}, "ground_state": {"method": "r²SCAN", "program": "dft", "energy_above_hull_meV_per_atom": 0, "magnetic_order": "antiferromagnetic"}, "notes_on_the_results": {"notes": ["In the calculated order, spins are opposed in all of the Np–Np pairs at 4.01 Å. The real crystal's pattern can be another.", "It isn't an altermagnet, since a translation takes one spin's atoms to the other's, which makes the two spins' bands the same at every k-point. None of the orders that were searched is one.", "The remaining notes are on the crystal's structure and ground state.", "The ground state's band edges weren't searched for again with spin–orbit coupling, so its gap with that may be too wide."]}}